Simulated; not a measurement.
{"property": "migration barrier, by several methods", "host": "HfSiO4", "host_structure": "zircon-type", "defect": "interstitial F", "charge": 1, "unpaired_electrons": 0, "definition": "The highest point of the lowest path that was found on which the guest can travel without end in at least one direction, counted from the defect's lowest form (a form is a relaxed local minimum), at a fixed charge and spin. As for diffusion in equilibrium, the path needn't pass through that form, though a guest that starts there has to get out of it first. The guest may take a host atom's site while that atom stays beside it (within 3.3 Å for the lowest form, unless the path has a lower one, and about 4.7 Å on the way, or 0.3 Å more in the larger cell). It leaves out the energy to form the defect, and any trapping at others. That path is r²SCAN's, for travel along [1 0 0]. A rough first look in r²SCAN tried the charges +1 and −1. This one was taken as the lowest of those over part of the gap. It needn't be the stable one at a given Fermi level.", "in_every_method": "The structures are r²SCAN's, in fixed supercells on the host's r²SCAN lattice, and the other methods' values are at those. A method shares the doubts of those that it builds on. There is no zero-point, thermal or spin–orbit term, and the two functionals have no added dispersion term. The values are for supercells with no spin polarisation, and a state with opposite moments on two parts of the defect can be lower. A charged cell has a uniform background, and no correction, which would nearly cancel in a barrier.", "check_against_measurements": "The only measured barriers of interstitials in oxides were of H, Li and He in TiO₂, SnO₂ and In₂O₃. The methods agreed far better with each other than with those. The search can miss a lower form or path, which no later method would mend, and a measured barrier can include trapping or be along a harder direction.", "methods": [{"method": "r²SCAN", "program": "dft", "how": "Plane-wave PAW DFT, on the host's r²SCAN lattice, with the supercell fixed and all atoms free. Forms were relaxed from many starts and joined by climbing-image elastic bands, in r²SCAN at 420 eV, in 96 sites with one mean-value k-point. The search then went on from its low forms and hops in 324 sites with the Γ point. In all it took 151 relaxations and 146 bands in r²SCAN. r²SCAN's barrier is from single points on the deciding structures, at 520 eV with one mean-value k-point. Those runs were made earlier, and aren't among the times below.", "known_error": "It missed 5 measured barriers in oxides by 0.42 eV on average (at worst 1.16 too low).", "barrier_eV": 1.71}, {"method": "HSE06", "program": "dft", "how": "r²SCAN's value, plus the change from r²SCAN to HSE06 in self-consistent single points, in 96 sites at 520 eV with one mean-value k-point.", "known_error": "It missed 5 measured barriers in oxides by 0.44 eV on average (at worst 1.17 too low).", "barrier_eV": 2.19}, {"method": "RPA+ on r²SCAN's orbitals", "program": "dft", "how": "r²SCAN's value, plus the change from r²SCAN to exact exchange with random-phase correlation and a local short-range correction, evaluated once on r²SCAN's orbitals. That is for the whole cell of 96 sites at 500 eV, without the cores' correlation, at the one k-point (½, ½, 0).", "known_error": "It missed 5 measured barriers in oxides by 0.47 eV on average (at worst 1.16 too low). Another k-point moved its change by up to 0.24 eV in a test with a small gap, and by 0.03 or less in four others.", "barrier_eV": 1.89, "each_run_with_its_scf": ["30.5 minutes on 32 vCPUs, with 29 GiB", "30.7 minutes on 32 vCPUs, with 29 GiB"]}, {"method": "RPA+ on HSE06's orbitals", "program": "dft", "how": "HSE06's value, plus the change from HSE06 to exact exchange with random-phase correlation and a local short-range correction, evaluated once on HSE06's orbitals. That is for the whole cell of 96 sites at 500 eV, without the cores' correlation, at the one k-point (½, ½, 0).", "known_error": "It missed 5 measured barriers in oxides by 0.47 eV on average (at worst 1.16 too low). Other k-points moved its change by up to 0.05 eV in five hops in Si and Ge.", "barrier_eV": 1.95, "each_run_with_its_scf": ["37.7 minutes on 32 vCPUs, with 42 GiB", "44.1 minutes on 32 vCPUs, with 42 GiB"]}, {"method": "CCSD(T) embedded in RPA+", "program": "dft", "how": "The value in RPA+ on HSE06's orbitals, plus the change when coupled cluster with singles, doubles and perturbative triples replaces it for 22 electrons on and around 1 F, 2 O and 2 Si, in the same cell and at the same k-point. It keeps about 8 to 11 virtual natural orbitals for each occupied one, with an MP2 correction for more. The rest of the crystal stays in RPA+.", "known_error": "It missed 5 measured barriers in oxides by 0.46 eV on average (at worst 1.13 too low). A larger region or more virtual orbitals moved it by up to 0.03 eV in five simple closed-shell hops.", "barrier_eV": 2.0, "each_run_with_its_scf_and_rpa": ["66.8 minutes on 32 vCPUs, with 43 GiB", "60.8 minutes on 32 vCPUs, with 42 GiB"]}], "warnings_in_those_runs": {"correlation_precision": "With these settings, the correlated method runs partly below double precision."}, "structures": {"about": "r²SCAN's places in the smaller cell, in Å, of the atoms near the change, at the minimum and then at the saddle, where like atoms are paired by nearness. The saddle needn't lie beside the minimum, so the arrows needn't show a single hop, and an atom's periodic image may be nearer to the guest than the place that is shown. A star marks CCSD(T)'s region.", "unit_cell_ang": [[6.582, 0.0, 0.0], [0.0, 6.582, 0.0], [0.0, 0.0, 5.971]], "supercell_ang": [[-6.582, 6.582, 5.971], [6.582, -6.582, 5.971], [6.582, 6.582, -5.971]], "atoms": ["F* 0.00 0.00 0.00 → 0.04 0.76 0.61", "O* -0.64 -0.56 2.20 → 0.03 -0.81 0.04", "O* -0.70 0.46 3.25 → -0.78 -0.13 2.71", "Si* 1.43 -0.07 -0.76 → 1.43 -0.19 -0.76", "Si* -2.14 0.00 3.95 → -1.99 -0.09 3.81", "Hf 1.42 -0.07 2.48 → 1.34 -0.05 2.45", "Hf -2.17 -0.11 0.73 → -2.13 -0.10 0.83", "O 1.26 1.94 1.91 → 1.36 2.05 1.97", "O 0.07 -3.32 -0.22 → 0.08 -3.09 -0.21", "O -2.10 -2.20 1.18 → -2.09 -2.15 1.26", "O -3.18 -0.09 2.72 → -3.23 -0.07 2.75", "O -2.23 1.17 5.03 → -1.97 1.13 4.88", "O 2.43 -0.07 0.48 → 2.45 -0.08 0.47", "O 1.37 -1.31 -1.76 → 1.55 -1.35 -1.85", "O -1.97 1.94 1.26 → -2.06 1.99 1.26", "O 1.50 1.16 4.31 → 1.28 1.14 4.26", "O -2.04 -1.30 -1.09 → -2.19 -1.31 -1.09", "O 1.41 1.15 -1.78 → 1.27 1.08 -1.72", "O 1.38 -2.14 1.93 → 1.36 -2.12 1.97", "O 0.08 3.16 -0.24 → 0.08 3.23 -0.21", "O -2.08 1.13 -1.09 → -1.99 1.10 -1.05", "O -2.03 -1.28 4.91 → -2.00 -1.30 4.90", "O -0.80 3.20 3.44 → -0.78 3.21 3.39", "Si 1.29 3.18 0.85 → 1.31 3.24 0.86", "O 1.29 -1.28 4.27 → 1.30 -1.28 4.27", "Si 1.30 -3.35 0.85 → 1.31 -3.30 0.86", "Si 1.31 -0.07 5.35 → 1.29 -0.07 5.35", "Si -2.01 -0.08 -2.17 → -2.03 -0.09 -2.15", "O -0.79 -3.34 3.38 → -0.79 -3.34 3.40", "Si -2.02 -3.37 2.31 → -2.02 -3.37 2.33", "Si -1.99 3.16 2.34 → -2.01 3.21 2.33", "O 0.06 -0.02 6.38 → 0.07 -0.08 6.41", "O -0.77 -0.07 -3.20 → -0.77 -0.15 -3.18"]}, "run_times": ["r²SCAN single point, in the DFT code, 2 runs (97 atoms): 11 s each on 16 vCPUs (AMD EPYC).", "HSE06 single point, in the DFT code, 2 runs (97 atoms): 60 to 66 s each on 16 vCPUs (AMD EPYC).", "RPA+ single point on r²SCAN's orbitals, in the DFT code, 2 runs (97 atoms): 1,830 to 1,844 s each on 32 vCPUs (AMD EPYC).", "RPA+ single point on HSE06's orbitals, in the DFT code, 2 runs (97 atoms): 2,262 to 2,648 s each on 32 vCPUs (AMD EPYC).", "CCSD(T) within RPA+ single point on HSE06's orbitals, in the DFT code, 2 runs (97 atoms): 3,648 to 4,007 s each on 32 vCPUs (AMD EPYC)."]}